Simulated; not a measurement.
{"formula": "Ni7B3", "space_group": "P6_3mc", "property": "Bader charges", "method": {"name": "r²SCAN, with Bader's analysis of the density", "program": "our DFT code", "known_error": "In our tests on over 100 crystals, our DFT code's and VASP's mean charges of an element differed by 0.01 e in the median, and by about 0.3 e at most, in perchlorates, where our DFT code's match a calculation with all the electrons."}, "notes": ["Sites are numbered by element in the order of the structure's list, and are given only where an element's atoms differ by 0.05 e or more.", "A Bader charge is not an oxidation state: in a salt it's usually smaller, and in an alloy it also counts how the atoms share the space.", "Our own script averages the atoms' charges, and gives any maximum of the density on a bond between two like atoms of a non-metal or metalloid to those atoms.", "Electrons between the atoms, as in an electride, count as an atom's unless the density has a maximum there."], "values": {"mean_charges_e": {"Ni": 0.08, "B": -0.19}, "charges_of_unlike_sites_e": {"Ni1": 0.04, "Ni2": 0.09, "Ni3": 0.08}, "mean_basin_volumes_Å3": {"Ni": 9.8, "B": 6.9}}, "structure": {"cell": {"a": 6.914, "c": 4.32}, "sites": [["Ni", "2b", "1/3", "2/3", 0], ["Ni", "6c", 0.1238, 0.8762, 0.1956], ["Ni", "6c", 0.4561, 0.5439, 0.502], ["B", "6c", 0.189, 0.811, 0.7739]], "relaxed_in": "r²SCAN", "starting_structure": "a calculated one from the Open Quantum Materials Database"}, "ground_state": {"method": "r²SCAN", "program": "our DFT code", "energy_above_hull_meV_per_atom": 15, "magnetic_order": "none"}, "run_times": {"this_property": ["Our DFT code, r²SCAN single point with Bader charges (20 atoms, 588 k-points): 1.9 min on 4 vCPUs (AMD EPYC)."]}}